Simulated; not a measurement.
{"formula": "BaTa2O6", "space_group": "Pmma", "property": "refractive index and optical absorption", "method": {"name": "r²SCAN by independent particles, moved to HSE06's gap, without excitons, local fields, phonons or spin–orbit coupling", "program": "dft", "known_error": "In our tests on 54 crystals with direct gaps over 1.2 eV, it missed the refractive index measured below the gap by 3% on average, while Abbe numbers were about a quarter too high, and absorption near the edge was often only half the measured."}, "notes": ["The onsets share the error of HSE06's gap. In our tests on 35 oxides of early transition metals to which it gave over 4 eV, HSE06's gap was always wider than the measured one, mostly an edge of absorption, by 1.0 eV on average.", "Coordinates of k are in the reciprocal axes of the conventional cell.", "The remaining notes are on the crystal's structure and ground state.", "In a wide-gap oxide of Ti, V, Nb, Ta, Mo or W, the gap in r²SCAN is typically 0 to 15% below the measured edge of absorption, by our tests."], "caution": "Some of these results are doubtful; see the notes after them.", "values": {"refractive_index_at_long_wavelengths": 2.07, "electronic_permittivity": 4.3, "refractive_index_at_589_nm": 2.13, "refractive_index_at_589_nm_by_polarisation": {"along a": 2.04, "along b": 2.21, "along c": 2.12}, "birefringence_at_long_wavelengths": 0.141, "birefringence_at_589_nm": 0.166, "abbe_number": 28, "onset_of_direct_absorption_at_1_per_μm_eV": 4.67, "onset_above_band_gap_eV": 0.61, "onset_of_direct_absorption_at_10_per_μm_eV": 4.95, "direct_absorption_at_589_nm_per_μm": 0, "efficiency_of_an_ideal_solar_cell_0.5_μm_thick_by_direct_absorption_percent": 0.0}, "structure": {"cell": {"a": 10.467, "b": 3.922, "c": 6.194}, "sites": [["Ba", "2e", 0.25, 0, 0.1848], ["Ta", "4j", 0.0759, 0.5, 0.7151], ["O", "2b", 0, 0.5, 0], ["O", "2f", 0.25, 0.5, 0.8377], ["O", "4i", 0.0815, 0, 0.7205], ["O", "4j", 0.1083, 0.5, 0.3975]], "relaxed_in": "r²SCAN", "starting_structure": "a calculated one from the Open Quantum Materials Database"}, "ground_state": {"method": "r²SCAN", "program": "dft", "energy_above_hull_meV_per_atom": 24, "magnetic_order": "none"}, "notes_on_the_results": {"notes": ["Every transition is moved up by 0.99 eV, which makes the least direct gap 4.65 eV, as in HSE06. The band gap in HSE06 is 4.06 eV, and without phonons nothing is absorbed between the two.", "The transition across r²SCAN's least direct gap, at the zone-boundary point k = (0, 0, 0.5), is allowed: its Kane energy 2|p|²/m is 2.05 eV, as a mean over polarisations (0.00 along a, 6.1 along b and 0.00 along c). That is summed over the 2 transitions within about 0.03 eV of the lowest.", "Some polarisation reaches 1 per μm at 4.65 eV, and at 4.97 eV all of them do, a spread of 0.32 eV. By axis, it is first reached at 4.97 eV along a, 4.65 eV along b and 4.94 eV along c.", "Up to 12 eV, the mean ε₂, smoothed, has peaks of 6.1 at 6.6 eV, 6.0 at 7.3 eV and 4.0 at 10.2 eV.", "Spin–orbit coupling, which is left out, narrows the least direct gap by 0.06 eV, and may move the onsets by as much.", "The remaining notes are on the crystal's structure and ground state.", "The crystal lies 24 meV per atom above another structure of this formula, one built by analogy with a form of BaNb₂O₆, in space group Pbam."]}, "run_times": {"this_property": ["HSE06 single point with band energies (18 atoms, 30 k-points, bands at 6 k-points): 23 s on 16 vCPUs (AMD EPYC).", "r²SCAN single point with independent-particle optics, 2 runs (18 atoms, 60 k-points): 15 s (1 k-point for the optics, 62 empty bands) and 5.9 min (85 empty bands) on 4 vCPUs (AMD EPYC).", "Together these used 31 vCPU-minutes."]}}